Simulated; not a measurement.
{"formula": "V2FePt3", "space_group": "Cmmm", "property": "magnetic ground state among collinear orders", "method": {"name": "r²SCAN", "program": "dft", "known_error": "On metals of V to Ni other than oxides and halides in our tests, it told rightly whether a magnet has a net moment or is an antiferromagnet in 82 of 96, made strong magnets' net moments 14% too large on average, and gave moments to 13 of 22 that have no magnetic order. Its competing phases and elements may have used any of our builds. Put on one zero, their energies agreed within 0.13 meV per atom in nine of ten, but about one magnetic run in fifty ended in another state."}, "notes": ["The moments are spins alone, and a site's is that within a sphere whose radius is about 0.4 of its atom's shortest bond.", "A label such as Pt1 counts that element's sites, in the structure's order.", "The values with spin–orbit coupling rest on a further run, with no atom moved and the spins started along c. All the others leave it out.", "r²SCAN puts the magnetic metals Cr, Fe and Co too low in energy beside many of their compounds, so one that has been made can seem unstable, most of all where that element is among its competing phases.", "Plain r²SCAN's moments in the antiferromagnetic metals that we tested were about right where the measured ones are large, but 1 to 2 μB too high where those are about 2 μB or less. Plain r²SCAN also gives moments, small or large, to many metals that have no magnetic order.", "r²SCAN's large moments on V made several metals' volumes over 5% too large in our tests."], "caution": "Some of these results are doubtful; see the notes after them.", "values": {"magnetic_order": "antiferromagnetic", "kind_of_order_is_decided_in_this_method": true, "net_moment_μB_per_formula_unit": 0.0, "site_moments_μB": {"V": [1.76, -1.76], "Fe": [3.15, -3.15], "Pt1": [0.08, -0.08], "Pt2": [0.04, -0.04]}, "with_spin_orbit": {"sizes_of_spin_moments_μB": {"V": 1.74, "Fe": 3.13}}, "without_it_on_the_same_k_points": {"sizes_of_spin_moments_μB": {"V": 1.76, "Fe": 3.14}}, "list_of_orders": [{"order": "the ground state's order (spins opposed in all of the V–V pairs at 2.64 Å, all of the Fe–V pairs at 2.73 Å, none of the V–V pairs at 3.83 Å and none of the Fe–Fe pairs at 3.83 Å)", "energy_meV_per_magnetic_atom": -169}, {"order": "spins opposed in all of the V–V pairs at 2.64 Å, all of the Fe–V pairs at 2.73 Å, 1/4 of the V–V pairs at 3.83 Å and 1/4 of the Fe–Fe pairs at 3.83 Å", "energy_meV_per_magnetic_atom": -146}, {"order": "spins opposed in all of the V–V pairs at 2.64 Å, all of the Fe–V pairs at 2.73 Å, half of the V–V pairs at 3.83 Å and half of the Fe–Fe pairs at 3.83 Å (1.3 μB on V)", "energy_meV_per_magnetic_atom": -130}, {"order": "parallel spins (0.2 μB on V)", "energy_meV_per_magnetic_atom": 0}]}, "structure": {"cell": {"a": 3.859, "b": 11.538, "c": 3.834}, "sites": [["V", "4i", 0, 0.3348, 0], ["Fe", "2a", 0, 0, 0], ["Pt", "2c", 0.5, 0, 0.5], ["Pt", "4j", 0, 0.1657, 0.5]], "relaxed_in": "r²SCAN", "starting_structure": "a calculated one from the Alexandria database"}, "ground_state": {"method": "r²SCAN", "program": "dft", "energy_above_hull_meV_per_atom": 29}, "notes_on_the_results": {"notes": ["By their coarse meshes of k-points, the list's energies can be several meV off.", "Spins are opposed in all of the Fe–V pairs at 2.71 Å and in all of the V–V pairs at 2.75 Å. The spins form alternating (100) layers, 1.9 Å apart.", "This is the lowest state found from nine collinear starts. The list's distances and energies, per V or Fe atom, are from rougher runs with fewer k-points, on the structure relaxed from parallel spins. With the two compared states relaxed and with the full k-points, this state lies 193 meV per V or Fe atom below parallel spins. The list leaves out further states, from −58 up."]}}